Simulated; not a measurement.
{"formula": "LiBaBi", "space_group": "P6_3/mmc", "property": "effective masses", "method": {"name": "r²SCAN+rVV10 without spin–orbit coupling or phonons, as the bare bands' conductivity masses, averaged over each edge's carriers at 300 K", "program": "The DFT code and BoltzTraP2 26.3.1", "known_error": "In our tests on two lead chalcogenides, of whose gaps spin–orbit coupling takes much, masses without it were about four times the measured ones or more."}, "notes": ["A carrier's mass is the harmonic mean over directions.", "The distance to the next band is the least at one k-point, among the states within 0.1 eV of the edge.", "The remaining notes are on the crystal's structure and ground state.", "The ground state's two gaps alone don't show whether spin–orbit coupling has inverted the bands.", "Without spin–orbit coupling, the gap in r²SCAN+rVV10 of a compound of Pb, Bi or Po can be far wider than the real one, as it is in PbTe and Bi₂Te₃.", "With spin–orbit coupling a gap in r²SCAN+rVV10 is usually too narrow, unless the bands are inverted, so it needn't be nearer the real one than the gap without."], "caution": "Some of these results are doubtful; see the notes after them.", "structure": {"cell": {"a": 4.991, "c": 9.181}, "sites": [["Li", "2c", "1/3", "2/3", 0.25], ["Ba", "2a", 0, 0, 0], ["Bi", "2d", "1/3", "2/3", 0.75]], "relaxed_in": "r²SCAN+rVV10", "starting_structure": "a calculated one from the Open Quantum Materials Database"}, "values": {"electron_mass_mₑ": 0.38, "electron_masses_by_direction_mₑ": {"in the ab plane": 0.3, "along c": 0.82}, "electron_density_of_states_mass_mₑ": 1.1, "effective_density_of_conduction_states_at_300_K_per_cm3": 2.9e+19, "conduction_bottom_at": "M", "distance_to_the_next_conduction_band_eV": 0.38, "hole_mass_mₑ": 0.35, "hole_masses_by_direction_mₑ": {"in the ab plane": 0.51, "along c": 0.22}, "hole_density_of_states_mass_mₑ": 0.45, "effective_density_of_valence_states_at_300_K_per_cm3": 7.6e+18, "valence_top_at": "Γ", "distance_to_the_next_valence_band_eV": 0.0}, "ground_state": {"method": "r²SCAN+rVV10", "program": "dft", "energy_above_hull_meV_per_atom": 0, "magnetic_order": "none"}, "notes_on_the_results": {"notes": ["Spin–orbit coupling, which is left out, takes much of HSE06's gap, so the real masses may be far from these, and even several times lighter.", "Spin–orbit coupling may invert these bands, which would make these masses false."]}, "run_times": {"this_property": ["r²SCAN+rVV10 single point with band energies (6 atoms, 196 k-points, bands at 36 k-points): 14 s on 4 vCPUs (Intel Xeon).", "r²SCAN+rVV10 single point with band energies, 5 runs (6 atoms, 196 k-points): from 5 s (bands at 128 k-points) to 13 s (bands at 320 k-points) on 16 vCPUs (Intel Xeon), summing to 41 s.", "BoltzTraP2, band interpolation and Boltzmann transport (6 atoms, 5 bands, 447 irreducible k-points): 23 s on 4 vCPUs (Intel Xeon).", "Together these used 13 vCPU-minutes."]}}